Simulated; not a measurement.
{"formula": "V5Ga4", "space_group": "I4/mmm", "property": "electric field gradients and quadrupole couplings", "method": {"name": "r²SCAN", "program": "dft", "known_error": "In our tests on 74 crystals, none a known magnet or with a U, 83 quadrupole couplings lay typically 10% from the measured ones, but small ones can be far off, and in four salts with nearly degenerate d orbitals Fe's Mössbauer splittings were mostly 1.6 to 3 times too large."}, "notes": ["The gradients are for atoms at rest. Vzz is the tensor's principal value of largest size. A coupling is the size of eQVzz/h, for the isotope's tabulated quadrupole moment Q (Stone, IAEA, INDC(NDS)-0833, 2021). A site's number counts its element's sites in the structure's order.", "The remaining notes are on the crystal's structure and ground state.", "r²SCAN can give a metal moments that are too large, or that the real one lacks, and can choose the wrong order."], "caution": "Some of these results are doubtful; see the notes after them.", "values": {"sites": {"V1": {"Vzz_1e21_V_per_m2": 2.95, "asymmetry": 0.61, "isotope": "51V", "quadrupole_coupling_size_MHz": 3.71, "highest_NQR_line_MHz": 0.765}, "V2": {"Vzz_1e21_V_per_m2": -3.63, "asymmetry": 0.74, "isotope": "51V", "quadrupole_coupling_size_MHz": 4.56, "highest_NQR_line_MHz": 0.92}, "Ga": {"Vzz_1e21_V_per_m2": -4.0, "asymmetry": 0.64, "Vzz_axis": "at right angles to c", "isotope": "69Ga", "quadrupole_coupling_size_MHz": 16.5, "highest_NQR_line_MHz": 8.8}}}, "structure": {"cell": {"a": 8.786, "c": 3.285}, "sites": [["V", "2a", 0, 0, 0], ["V", "8i", 0.3328, 0, 0], ["Ga", "8h", 0.3318, 0.3318, 0]], "relaxed_in": "r²SCAN", "starting_structure": "a calculated one from the Alexandria database"}, "ground_state": {"method": "r²SCAN", "program": "dft", "energy_above_hull_meV_per_atom": 74, "magnetic_order": "ferrimagnetic"}, "notes_on_the_results": {"notes": ["By Löwdin's projections, Ga's p orbital along the axis of Vzz holds 0.91 electrons, and the two across it 0.79 each on average. These counts move charge from anions to cations, so they compare only between sites with like neighbours, and to about 0.03 electron. In our tests an imbalance of under 0.2 electron followed the gradient poorly.", "At V1 and V2, a coarser mesh of k-points may change the gradient by up to a quarter, or by 0.04 × 10²¹ V/m² where it is small.", "The gradients are those of the magnetic state, whose order, uneven filling of the orbitals or slight distortion can give a site a gradient or an asymmetry that the structure's symmetry forbids. Where it makes a site's atoms differ, the largest is given. Vzz runs from −3.63 to +2.46 at V2. An NQR line leaves out the hyperfine field of that order, which would split it.", "The remaining notes are on the crystal's structure and ground state.", "Another structure of this formula, one built by analogy with a form of Nb₅Ga₄, in space group P6_3/mcm, lies 31 meV per atom below the crystal.", "In its magnetic order, a distortion strains the crystal by up to 2.0% and shifts atoms by up to 0.07 Å, which is averaged out in the structure that is given."]}, "run_times": {"this_property": ["r²SCAN single point with electric field gradients, 2 runs (9 atoms, spin-polarised): 55 s (1,500 k-points) and 98 s (3,645 k-points) on 16 vCPUs (AMD EPYC).", "r²SCAN single point (9 atoms, 768 k-points, spin-polarised): 42 s on 16 vCPUs (AMD EPYC).", "Together these used 52 vCPU-minutes."]}}